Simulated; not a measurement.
{"formula": "K3P6N11", "space_group": "P4_132", "property": "point defect", "of": {"defect": "Mn on K's site", "site_is_one_of": [["K", "4a", 0.375, 0.375, 0.375], ["K", "8c", 0.7506, 0.7506, 0.7506]]}, "method": {"name": "r²SCAN supercell at one k-point, searched from several starting structures in PBEsol, corrected for its size, and set against HSE06's band edges", "program": "VASP 6.6.1, with our DFT code for the band edges and the permittivity, and pydefect 0.10.1 for the correction", "known_error": "Twenty-nine levels of Ti to Cu, nearly all in tetrahedral semiconductors, were 0.2 eV from measured ones on average, but both in gaps of over 3.5 eV were 0.8 too high; formation energies were 0.5 eV off for Schottky and Frenkel pairs, nearly all in halides, and a like calculation of neutral oxygen vacancies was 0.8 eV off."}, "notes": ["Only the nearest neighbours are listed, so longer bonds may be left out.", "The remaining notes are on the crystal's structure and ground state.", "The gap in r²SCAN is typically 20 to 30% too narrow, by our tests."], "caution": "Some of these results are doubtful; see the notes after them.", "structure": {"cell": {"a": 10.409}, "sites": [["K", "4a", 0.375, 0.375, 0.375], ["K", "8c", 0.7506, 0.7506, 0.7506], ["P", "24e", 0.0334, 0.8221, 0.5516], ["N", "8c", 0.2037, 0.2037, 0.2037], ["N", "12d", 0.125, 0.1976, 0.4476], ["N", "24e", 0.0139, 0.3556, 0.2791]], "relaxed_in": "r²SCAN", "starting_structure": "a calculated one from the Materials Project"}, "values": {"stable_charges": null, "transition_levels": null, "formation_energy_with_fermi_level_at_valence_band_top_eV": null, "formation_energy_with_fermi_level_in_mid_gap_eV": null}, "ground_state": {"method": "r²SCAN", "program": "our DFT code", "energy_above_hull_meV_per_atom": 0, "magnetic_order": "none"}, "notes_on_the_results": {"notes": ["Charges from +4 to −4 were calculated, in a supercell of 80 atoms whose images lie 10.4 Å apart. There, at one mean-value k-point, away from Γ, VASP relaxed 56 defect structures with PBEsol, and then, with r²SCAN, the best at each charge that the defect held. A relaxation stops, often at its first step in the second functional, once it is predicted to gain under 4 meV more in the first or 8 meV in the second, and that gain is counted. One that runs out of steps may have up to 50 meV left. The size correction (after Kumagai and Oba) uses a static permittivity of 8.5.", "The band edges are HSE06's, by our DFT code, 5.4 eV apart. Aligned by the mean electrostatic potential, HSE06's valence-band top lies 0.64 eV below r²SCAN's, and its conduction-band bottom 0.17 eV above r²SCAN's, whose gap is 4.58 eV with the supercell's settings. Unless it is said below, a deep level stays put while those edges move, so its depth changes by that edge's shift.", "The defect's levels aren't settled, since at a charge of −4 the whole cell rearranged. Started from the same rearrangement, the perfect supercell gains nothing that matters in PBEsol, so the rearrangement is the defect's own, and reaches too far for this cell.", "The study goes on without counting those runs of the defect, so none of the numbers below is settled. As the Fermi level rises through the gap, the defect's charge goes from +1 to −1, then −3. (+1/−1) lies 3.84 eV above the valence-band top and 1.56 eV below the conduction-band bottom. It takes more than one electron at once (negative U), and there the charge 0 lies 0.29 eV higher. (−1/−3) lies 4.71 eV above the valence-band top and 0.69 eV below the conduction-band bottom. It takes more than one electron at once, but there the charge −2 lies 0.05 eV higher, so near that a negative U isn't shown.", "At a charge of +1, with five unpaired electrons and 97% of the atoms' spin on one Mn, it has 6 N at 2.22 to 2.63 Å, where K had 6 N at 2.75 to 2.98 Å, and lies 0.9 Å off the site. At a charge of −1, with five unpaired electrons and 96% of the atoms' spin on one Mn, it has 5 N at 2.07 to 3.08 Å, where K had 6 N at 2.75 to 2.98 Å (of which 1 N is now 3.38 Å away), and lies 0.9 Å off the site, and one P atom has moved 1.2 Å towards the defect's site. At a charge of −3, with five unpaired electrons and 93% of the atoms' spin on one Mn, it has 3 N at 2.01 to 2.85 Å and 1 P at 2.25 Å, where K had 6 N at 2.75 to 2.98 Å (of which 3 N are now 3.12 to 3.57 Å away), and lies 1.1 Å off the site, and 2 P atoms have moved 0.9 to 1.0 Å off their sites.", "Formation energy, not settled: 2.06 eV with the Fermi level in mid-gap (−0.63 eV at the valence-band top and 0.27 eV at the conduction-band bottom), with chemical potentials, counted from the elements at 0 K, of −0.90 eV for Mn and −0.93 eV for K, in equilibrium with solid K₃P₇ (structure by analogy), solid K₂P₃ from the Materials Project and solid KMn₂P₂ (structure by analogy). By these energies the crystal can't form from N₂ at 1000 K and 1 bar (−1.03 eV for N), so the growth that needs the least of that gas is taken, whether or not it is the best. Where the energy is below zero, the defect would form until it had moved the Fermi level.", "At a charge of −1 the defect can capture a hole from the valence-band top, which frees 3.55 eV. Its luminescence isn't settled, since its levels aren't, so these numbers are only for information. The atoms then move, by 11.5 amu^½ Å in mass-weighted distance, and give 1.95 eV to phonons, so the emission peaks at 1.60 eV. Of that relaxation, 0.29 eV is the correction for the cell's size, mostly for the ions' polarisation beyond it. The motion and its forces are only those within the cell. By the forces that set off that motion, the phonons' mean energy is 50 meV, and so the Huang–Rhys factor is 39. That makes the band 0.74 eV wide at half its height in the cold, and 0.85 eV at 300 K. The two states' parabolas cross 0.33 eV up, which is the classical barrier to capture without light. Any error in HSE06's gap passes into these energies. This capture is at the level (0/−1), 3.55 eV above the valence-band top and 1.84 eV below the conduction-band bottom. That isn't among the levels above, since the state at a charge of 0 misses being stable by 0.29 eV where it comes nearest. In that state, with four unpaired electrons and 97% of the atoms' spin on one Mn, it has 6 N at 2.32 to 2.70 Å, where K had 6 N at 2.75 to 2.98 Å, and lies 0.8 Å off the site.", "At a charge of −4 at least one starting structure didn't settle, or rearranged the whole cell, and is left out. It didn't settle on every site, so a lower one may have been missed. Where Mn has a partly filled d or f shell, its levels are less sure, since r²SCAN misplaces such a shell.", "These further numbers aren't settled. Another state at a charge of −4 isn't counted, since the whole cell rearranged. If it is counted, then by r²SCAN's own states, at +4, +2, +1, 0, −1, −2, −3 and −4, (−1/−4) lies 0.79 eV below the conduction-band bottom."]}, "run_times": {"this_property": ["Our DFT code, r²SCAN single point (80 atoms, 3×3×3 k-mesh): 14 s on 16 vCPUs (Intel Xeon).", "Our DFT code, HSE06 single point (80 atoms, 4 k-points): 1.7 min on 32 vCPUs (Intel Xeon).", "Our DFT code, r²SCAN single point with band energies (80 atoms, 3×3×3 k-mesh, bands at 4 k-points): 13 s on 16 vCPUs (AMD EPYC).", "Our DFT code, r²SCAN DFPT Γ-point phonons, permittivity and Born charges with their ground state (80 atoms, 3×3×3 k-mesh, further k-points of its own for the field's response): 4.7 min on 16 vCPUs (AMD EPYC).", "pydefect, finite-size charge corrections, 58 runs: 1 to 4 s each on 4 vCPUs, summing to 2.3 min.", "Its runs, timed or not, include those on the perfect crystal, and any on an element, but not those behind its hull of competing phases."]}}